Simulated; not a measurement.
{"formula": "Hf3SiO8", "space_group": "I-42m", "property": "point defect", "of": {"defect": "Nb on Hf's site", "site": ["Hf", "4d", 0, 0.5, 0.25]}, "method": {"name": "r²SCAN supercell at one k-point, searched from several starting structures in PBEsol, relaxed in VASP, given its energies by single points in our DFT code, corrected for its size, and set against HSE06's band edges", "program": "VASP 6.6.1 for the supercells' structures, with our DFT code for their energies, our DFT code for the band edges and the permittivity, and pydefect 0.10.1 for the correction", "known_error": "Twenty donors' levels were 0.15 eV from measured ones on average, but the seven deeper than 0.1 eV were 0.4 off and the worst 1.4; formation energies were 0.5 eV off for Schottky and Frenkel pairs, nearly all in halides, and a like calculation of neutral oxygen vacancies was 0.8 eV off. All those tests but the oxygen vacancies' had VASP's energies for the supercells, and not our DFT code's. The cells weren't relaxed again in our DFT code, which would usually change the energies only slightly. A capture's relaxation and emission peak are more sensitive to that."}, "notes": ["Where Nb has a partly filled d or f shell, its levels are less sure, since r²SCAN misplaces such a shell.", "The remaining notes are on the crystal's structure and ground state.", "The gap in r²SCAN is typically 20 to 30% too narrow, by our tests."], "caution": "Some of these results are doubtful; see the notes after them.", "structure": {"cell": {"a": 4.934, "c": 10.405}, "sites": [["Hf", "2a", 0, 0, 0], ["Hf", "4d", 0, 0.5, 0.25], ["Si", "2b", 0, 0, 0.5], ["O", "8i", 0.19, 0.19, 0.1614], ["O", "8i", 0.2026, 0.2026, 0.4162]], "relaxed_in": "r²SCAN", "starting_structure": "an ordered model of a disordered alloy, made by putting other elements into a structure from the Materials Project or the Crystallography Open Database and relaxing it with the learned potential PET-OMat"}, "values": {"host_band_gap_eV": 6.32, "stable_charges": [1, 0, -1, -3], "transition_levels": [{"charges": "+1/0", "above_valence_band_eV": 4.05, "below_conduction_band_eV": 2.26}, {"charges": "0/-1", "above_valence_band_eV": 4.65, "below_conduction_band_eV": 1.67}, {"charges": "-1/-3", "above_valence_band_eV": 6.0, "below_conduction_band_eV": 0.31}], "formation_energy_with_fermi_level_at_valence_band_top_eV": {"+1": -3.59, "0": 0.46, "-1": 5.11, "-2": 11.22, "-3": 17.11}, "formation_energy_with_fermi_level_in_mid_gap_eV": -0.44, "growth_for_these_energies": {"favours_the_defect": "most", "chemical_potentials_from_elements_at_0_K_eV": {"Nb": -1.34, "Hf": -4.36}, "in_equilibrium_with": ["the phases into which the crystal would decompose, in its place", "solid HfSiO₄ from the Materials Project", "solid NbO₂ from the Materials Project"]}, "unpaired_electrons": {"+1": 0, "0": 1, "-1": 2, "-3": 0}, "capture_of_a_carrier": {"charge_before": 0, "captures": "hole", "zero_phonon_line_eV": 4.05, "relaxation_energy_eV": 0.91, "mean_phonon_energy_meV": 82, "huang_rhys_factor": 11.1, "classical_barrier_to_nonradiative_capture_eV": 2.71, "emission_peak_if_radiative_eV": 3.14, "emission_width_at_300_K_eV": 0.67}}, "ground_state": {"method": "r²SCAN", "program": "our DFT code", "energy_above_hull_meV_per_atom": 58, "magnetic_order": "none"}, "notes_on_the_results": {"notes": ["Charges from +1 to −3 were calculated, in a supercell of 96 atoms whose images lie 9.9 Å apart. There, at one mean-value k-point, away from Γ, VASP relaxed 17 defect structures with PBEsol, and then, with r²SCAN, the best at each charge that the defect held. A relaxation stops, often at its first step in the second functional, once it is predicted to gain under 4 meV more in the first or 8 meV in the second, and that gain is counted. One that runs out of steps may have up to 50 meV left. The size correction (after Kumagai and Oba) uses a static permittivity of 15 to 22 by axis. Of two sites it is on the one that is lowest at a charge of +1, by 0.57 eV in PBEsol. Its other charges were started only there, and on another site its levels may differ.", "Aligned by the mean electrostatic potential, HSE06's valence-band top lies 0.74 eV below r²SCAN's, and its conduction-band bottom 0.46 eV above r²SCAN's, whose gap is 5.11 eV with the supercell's settings. These values leave out spin–orbit coupling, which hardly changes the ground state's gap. Unless it is said below, a deep level stays put while those edges move, so its depth changes by that edge's shift.", "The formation energies and levels are from single points in our DFT code with r²SCAN, at the same k-point, on the structures that VASP relaxed: the perfect cell's and the defect's at charges of +1, 0, −1, −2 and −3. The elements' energies are our DFT code's too, as the chemical potentials are. The structures, the spins, the orbitals that decide which states count and the relaxation that follows a capture are VASP's. So are r²SCAN's own gap and band edges above, and the energy by which the perfect crystal traps a carrier, which therefore compares only roughly with the energies here.", "The level (−1/−3) takes more than one electron at once (negative U), and there the charge −2 lies 0.11 eV higher.", "At a charge of +1, it has 4 O at 1.94 Å, where Hf had 4 O at 2.02 Å. At a charge of 0, with one unpaired electron and 90% of the atoms' spin on one Nb, it has 4 O at 2.01 Å, where Hf had 4 O at 2.02 Å. At a charge of −1, with two unpaired electrons and 89% of the atoms' spin on one Nb, it has 8 O at 2.10 to 2.53 Å, where Hf had 8 O at 2.02 to 2.48 Å. At a charge of −3, it has 6 O at 2.09 to 2.37 Å, where Hf had 5 O at 2.02 to 2.48 Å, and lies 0.5 Å off the site.", "These energies put the crystal 58 meV per atom above its competing phases of other formulas, so it is taken as level with them, which narrows the chemical potentials' range or fixes them.", "At a charge of 0 the defect can capture a hole from the valence-band top, which frees 4.05 eV. The atoms then move, by 1.4 amu^½ Å in mass-weighted distance, and give 0.91 eV to phonons, so the emission peaks at 3.14 eV. Of that relaxation, 0.34 eV is the correction for the cell's size, mostly for the ions' polarisation beyond it. The motion and its forces are only those within the cell. By the forces that set off that motion, the phonons' mean energy is 82 meV, and so the Huang–Rhys factor is 11. That makes the band 0.64 eV wide at half its height in the cold, and 0.67 eV at 300 K. The two states' parabolas cross 2.7 eV up, which is the classical barrier to capture without light. Any error in HSE06's gap passes into these energies. Stiff modes rule the phonons' mean energy, so the Huang–Rhys factor is a lower bound. The hole is taken from its band's edge, though by this method it first traps itself in this crystal, by 0.67 eV, which would lower the zero-phonon line by as much. In our tests in GaN, this method's emission peaks were 0.15 to 0.9 eV too low.", "O₂ is taken as no richer than at 1000 K and 1 bar, and all else is at 0 K. With the Fermi level less than 3.59 eV above the valence-band top, or less than 1.21 eV below the conduction-band bottom, its energy is below zero, so it would form until it had pushed the Fermi level back. No growth is in equilibrium with so unstable a crystal. Its own atoms' chemical potentials are on average 0.06 eV higher than those that are used, and one element's may be several times that, which would shift the formation energies, but not the levels.", "The level (−1/−3) lies inside r²SCAN's own conduction band, and would leave the gap if it moved with that edge to HSE06's. By this method, the last electron at a charge of −3 is bound hardly more deeply, if at all, than one that traps itself in the perfect crystal, which gains 0.60 eV with its self-interaction avoided. So it may belong or pass to the host, and that charge may not be stable. Each charge's spin was chosen in PBEsol, at a k-point that splits degenerate levels, so a higher one may be the true one. Only the nearest neighbours are listed, so longer bonds may be left out. HSE06 often makes so wide a gap too narrow, by a few tenths of an eV or, in the widest, by over 2 eV, so levels may lie further from one edge or both than is given, and one just inside the true gap may be missed. The edges' error also passes into the formation energies of charged states, and of those with a shallow or localised carrier."]}, "run_times": {"this_property": ["Our DFT code, HSE06 single point with band energies (12 atoms, 75 k-points, bands at 5 k-points): 48 s on 16 vCPUs (AMD EPYC).", "Our DFT code, r²SCAN single point with band energies (12 atoms, 147 k-points, bands at 4 k-points): 10 s on 4 vCPUs (AMD EPYC).", "Our DFT code, r²SCAN DFPT Γ-point phonons, permittivity and Born charges with their ground state (12 atoms, 75 k-points, further k-points of its own for the field's response): 17 s on 16 vCPUs (AMD EPYC).", "pydefect, finite-size charge corrections, 21 runs: 2 to 3 s each on 4 vCPUs, summing to 51 s.", "Our DFT code, r²SCAN single point, 6 runs (96 atoms, 1 k-point): from 52 s (charged cell) to 3.1 min (spin-polarised, charged cell) on 4 vCPUs (Intel Xeon), summing to 11 min.", "Its runs, timed or not, include those on the perfect crystal, and any on an element, but not those behind its hull of competing phases."]}}